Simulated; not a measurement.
{"formula": "Ca2MnF6", "space_group": "P4_2/mnm", "property": "electronic permittivity and Born charges", "method": {"name": "HSE06 perturbation theory, with the ions held, on the structure from r²SCAN+U (U = 1.7 eV on Mn), in its magnetic order", "program": "dft", "known_error": "In our tests of HSE06 on 15 magnetic insulators, beside four in which it gave no value or didn't finish, the electronic permittivity was typically 6% from the measured one, and no crystal's mean error was much over 10%, except in two compounds of Eu, whose values were 20 and 51% too high."}, "notes": ["The indices and the reflectance, at normal incidence, hold well below the gap and above the vibrations, and the polarisability is by Clausius and Mossotti's relation. A single permittivity is a mean over directions, and the single index and the reflectance follow from the mean electronic permittivity. The principal indices are listed lowest first, and the birefringence is their spread.", "Tensors have x along a and y in the plane of a and b, and a Born tensor is that of the atom at its site's listed position, with a row for each direction of the field. An element's sites are numbered in the structure's order.", "The structure's stability wasn't tested in HSE06.", "The remaining notes are on the crystal's structure and ground state.", "In our tests on five chlorides and bromides, the gap in r²SCAN with a U was up to 1.5 eV too narrow. We have tested no fluoride, whose gap may be several eV too narrow.", "r²SCAN+U can choose the wrong magnetic order, or give one to a crystal that really has none."], "caution": "The crystal's structure or ground state is in some doubt; see the notes after the results.", "structure": {"cell": {"a": 5.075, "c": 10.419}, "sites": [["Ca", "4e", 0, 0, 0.3339], ["Mn", "2a", 0, 0, 0], ["F", "4f", 0.2961, 0.2961, 0], ["F", "8j", 0.3113, 0.3113, 0.3405]], "relaxed_in": "r²SCAN+U (U = 1.7 eV on Mn)", "starting_structure": "a calculated one from the Alexandria database"}, "values": {"electronic_permittivity": 2.05, "refractive_index": 1.43, "principal_refractive_indices": [1.42, 1.42, 1.45], "birefringence": 0.029, "reflectance_below_the_gap": 0.031, "electronic_polarisability_Å3_per_formula_unit": 8.28, "electronic_permittivity_tensor": [[2.02, 0, 0], [0, 2.02, 0], [0, 0, 2.1]], "born_charges_e": [{"site": "Ca", "mean": 2.33, "tensor": [[2.25, 0.12, 0], [0.12, 2.25, 0], [0, 0, 2.48]]}, {"site": "Mn", "mean": 2.29, "tensor": [[2.2, 0.14, 0], [0.14, 2.2, 0], [0, 0, 2.45]]}, {"site": "F1", "mean": -1.15, "tensor": [[-1.15, -0.4, 0], [-0.4, -1.15, 0], [0, 0, -1.17]]}, {"site": "F2", "mean": -1.16, "tensor": [[-1.1, -0.35, -0.06], [-0.35, -1.1, -0.06], [-0.04, -0.04, -1.27]]}]}, "ground_state": {"method": "r²SCAN+U", "program": "dft", "energy_above_hull_meV_per_atom": 60, "magnetic_order": "ferromagnetic", "kind_of_order_is_decided_in_this_method": false}, "notes_on_the_results": {"notes": ["The remaining notes are on the crystal's structure and ground state.", "The magnetic order is undecided, since the lowest states are too close to rank with confidence.", "The gap depends on the order: in r²SCAN+U and on the same k-points, another state, with opposed spins and no net moment, has a gap that is 0.24 eV wider."]}, "run_times": {"this_property": ["HSE06 single point (18 atoms, 8 k-points, spin-polarised): 14 s on 16 vCPUs (Intel Xeon).", "HSE06 DFPT permittivity and Born charges with their ground state (18 atoms, 8 k-points, further k-points of its own for the field's response, spin-polarised): 1.9 min on 16 vCPUs (AMD EPYC).", "Together these used 34 vCPU-minutes."]}}